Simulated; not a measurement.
{"formula": "MnGeOS", "space_group": "P4/nmm", "property": "relaxed structure and formation energy", "method": {"name": "r²SCAN", "program": "dft", "known_error": "On magnetic metals in our tests, it missed measured formation enthalpies by 0.08 eV per atom and volumes by 2% on average. Its competing phases and elements may have used one too. Put on one zero, their energies agreed within 0.13 meV per atom in nine of ten, but about one magnetic run in fifty ended in another state."}, "notes": ["A learned potential took the relaxation's first steps, and DFT finished it. No distortion of lower symmetry was looked for, except any that an order of spins or orbitals brings, so the crystal may be unstable against one.", "The hull is built from a list of measured and predicted phases of these elements, in the same method. Most of those were relaxed by a learned potential and then loosely by DFT, which in a few left the potential's cell as it was.", "In our tests the cohesive energies of 22 transition metals missed by 0.4 eV per atom on average, and a compound carries its elements' errors in proportion.", "The states at the Fermi level are averaged over about 0.1 eV.", "Without a U, r²SCAN can turn an insulating sulfide or selenide with moments into a metal, as r²SCAN did GaV₄S₈ in our tests, though most such metals had no gap in HSE06 either.", "r²SCAN can give a metal moments that are too large, or that the real one lacks, and can choose the wrong order."], "structure": {"origin_choice": 2, "cell": {"a": 3.991, "c": 8.235}, "sites": [["Mn", "2c", 0.25, 0.25, 0.0426], ["Ge", "2c", 0.25, 0.25, 0.6485], ["O", "2a", 0.75, 0.25, 0], ["S", "2c", 0.25, 0.25, 0.3604]], "relaxed_in": "r²SCAN", "before_relaxation": {"source": "a calculated one from the Open Quantum Materials Database", "space_group": "P4/nmm", "origin_choice": 2, "cell": {"a": 3.986, "c": 8.533}, "sites": [["Mn", "2c", 0.25, 0.25, 0.0608], ["Ge", "2c", 0.25, 0.25, 0.652], ["O", "2a", 0.75, 0.25, 0], ["S", "2c", 0.25, 0.25, 0.3686]]}}, "values": {"formation_energy_eV_per_atom": -0.938, "energy_above_hull_meV_per_atom": 304, "cohesive_energy_eV_per_atom": 4.16, "band_gap_eV": 0.0, "states_at_fermi_level_per_eV_per_atom": 0.4, "unenhanced_sommerfeld_coefficient_mJ_per_K2_per_mol_of_atoms": 0.93, "density_g_per_cm3": 4.45, "volume_Å3_per_atom": 16.4, "magnetic_order": "antiferromagnetic", "kind_of_order_is_decided_in_this_method": true, "net_moment_μB_per_formula_unit": 0.0, "dimensions_of_bonding": 3, "is_polar": false, "nearest_neighbours_Å": {"Mn–O": 2.03, "Ge–S": 2.37}, "neighbours": {"Mn": "4 O at 2.03 Å and 1 S at 2.62 Å [MnO₄S square pyramid]", "Ge": "5 S (1 at 2.37 and 4 at 2.82 Å) [GeS₅ square pyramid]", "O": "4 Mn at 2.03 Å", "S": "5 Ge (1 at 2.37 and 4 at 2.82 Å) and 1 Mn at 2.62 Å"}, "shortest_distances_of_other_pairs_Å": {"Mn–Mn": 2.91, "Mn–Ge": 3.25, "Ge–Ge": 3.73}, "lowest_mixture_of_other_formulas": [{"formula": "MnS", "space_group": "F-43m", "share_of_atoms": 0.5, "formation_energy_eV_per_atom": -1.12, "structure_is_from": "the Materials Project"}, {"formula": "GeO2", "space_group": "P4_2/mnm", "share_of_atoms": 0.375, "formation_energy_eV_per_atom": -1.818, "structure_is_from": "the Materials Project"}, {"formula": "Ge", "share_of_atoms": 0.125}], "energy_above_that_mixture_meV_per_atom": 304}, "notes_on_the_results": {"notes": ["Through its 4 O and 1 S, Mn shares edges with 4 Mn, and corners with 4 Mn (Mn–O–Mn 160°) and 5 Ge. Through its 5 S, Ge shares edges with 8 Ge, and corners with 5 Mn and 4 Ge (Ge–S–Ge 177°).", "The strongest bonds, judged by their lengths, form layers, but the longer bonds between those, of which the shortest is Ge–S at 2.82 Å, add up to enough for the network to count as three-dimensional.", "The formation energy is relative to antiferromagnetic δ-Mn (lower in r²SCAN than its usual form), diamond Ge, O₂ molecules and orthorhombic S₈.", "Another structure of this formula, one from OQMD in space group Pca2_1, lies 146 meV per atom below the crystal. That structure has a formation energy of −1.083 eV per atom and 18.5 Å³ per atom, and is listed with 16 atoms in its primitive cell. On its own mesh of k-points, that structure's gap is 1.8 eV in r²SCAN (a full calculation may find another magnetic order, and a gap that differs by about 1 eV).", "The MnS in the mixture lies 45 meV per atom below its usual form, which is in space group Fm-3m (COD 9008675)."]}, "run_times": {"relaxation_and_ground_state": ["The learned potential PET-OMat, first guess at the structure, which DFT may not use (8 atoms): 8 s on 4 vCPUs (AMD EPYC).", "r²SCAN single point, 4 runs (8 atoms, spin-polarised): from 12 s (64 k-points) to 21 s (384 k-points, light settings) on 4 vCPUs (AMD EPYC), summing to 69 s.", "r²SCAN single point, 5 runs (spin-polarised, light settings): from 7 s (16 atoms, 196 k-points) to 18 s (32 atoms, 96 k-points) on 16 vCPUs (AMD EPYC), summing to 54 s.", "r²SCAN relaxation, 4 runs (spin-polarised): from 20 s (8 atoms, 294 k-points, 9 steps) to 43 s (16 atoms, 196 k-points, 12 steps) on 16 vCPUs (AMD EPYC), summing to 1.9 min.", "r²SCAN single point with band energies (16 atoms, 324 k-points, bands at 111 k-points, spin-polarised): 34 s on 16 vCPUs (AMD EPYC).", "Together these used 58 vCPU-minutes."]}}